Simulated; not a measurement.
{"formula": "Ag5SbO4", "space_group": "C2/m", "property": "Mössbauer parameters", "of": {"nucleus": "121Sb"}, "method": {"name": "r²SCAN", "program": "dft", "known_error": "In our tests its isomer shifts missed 16 measured ones by 0.5 mm/s on average, and its quadrupole couplings missed 83 measured ones of various elements, three of them Sb's, by 10% in the median."}, "notes": ["The parameters are for atoms at rest. Velocities are for the γ ray of 37.13 keV. The coupling is eQVzz, for the ground level's tabulated quadrupole moment Q of −543 mb (Stone, IAEA, INDC(NDS)-0833, 2021).", "The isomer shift is against InSb, from the density at the nucleus by a straight line that is fitted to the measured shifts of 16 sites. In our tests that line put InSb itself at +0.47 mm/s, and not at zero. How well it ranks similar crystals hasn't been tested.", "Spin–orbit coupling is left out, which can move the gradients at and beside Sb. In our tests it moved some heavy elements' by next to nothing, and Bi's in Bi₂Se₃ by over half."], "values": {"sites": {"Sb": {"isomer_shift_mm_per_s": 6.44, "quadrupole_coupling_mm_per_s": 10.14, "Vzz_1e21_V_per_m2": -23.1, "asymmetry": 0.5, "Vzz_axis": "towards a neighbouring O"}}}, "structure": {"cell": {"a": 13.244, "b": 3.09, "c": 7.082, "beta": 101.91}, "sites": [["Ag", "2a", 0, 0, 0], ["Ag", "4i", 0.3171, 0, 0.7185], ["Ag", "4i", 0.3239, 0, 0.1195], ["Sb", "2c", 0, 0, 0.5], ["O", "4i", 0.1475, 0, 0.5192], ["O", "4i", 0.4878, 0, 0.3052]], "relaxed_in": "r²SCAN", "starting_structure": "a calculated one from the Alexandria database"}, "ground_state": {"method": "r²SCAN", "program": "dft", "energy_above_hull_meV_per_atom": 77, "magnetic_order": "none"}, "notes_on_the_results": {"notes": ["By Löwdin's projections, Sb's valence shell holds 1.05 s and 1.83 p electrons, of which the p orbital along the axis of Vzz holds 0.62 electrons, and the two across it 0.61 each on average. These counts move charge from anions to cations, so they compare only between sites with like neighbours, and to about 0.03 electron. In our tests an imbalance of under 0.2 electron followed the gradient poorly. In a few test crystals an s electron was worth about −19 mm/s of shift, and a p electron +1."]}, "run_times": {"this_property": ["r²SCAN single point with electric field gradients, 2 runs (10 atoms): 23 s (1,536 k-points) and 41 s (3,000 k-points) on 16 vCPUs (AMD EPYC).", "r²SCAN single point (10 atoms, 648 k-points): 15 s on 16 vCPUs (AMD EPYC).", "Together these used 21 vCPU-minutes."]}}